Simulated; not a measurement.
{"formula": "LaNiN3", "space_group": "C2/m", "property": "spin–orbit splittings at the band edges", "method": {"name": "r²SCAN with spin–orbit coupling", "program": "dft", "known_error": "In our tests on 11 semiconductors with no atom heavier than tellurium, r²SCAN's split-off energies were typically 5% under the measured ones (in Carrier and Wei, arXiv:cond-mat/0403409), while its gaps are usually too narrow, and its spin splittings have had only one test against measurement (Sakano et al., arXiv:1205.3005)."}, "notes": ["The bands, and so the gap, were made self-consistent with spin–orbit coupling, with no atom moved.", "The crystal has an inversion, which with time reversal keeps every level twofold, so no band's spins are split.", "Coordinates of k are in the reciprocal axes of the conventional cell."], "caution": "The crystal's structure or ground state is in some doubt; see the notes after the results.", "values": {"r²SCAN_gap_without_the_coupling_eV": 0.41, "r²SCAN_gap_with_the_coupling_eV": 0.4, "valence_top_at": "zone-boundary point k = (0, 0, 0.5)", "conduction_bottom_at": "zone-boundary point k = (0.5, 0.5, 0)", "valence_spin_splitting_meV": 0, "valence_spin_splitting_coefficient_α_eV_Å": 0, "conduction_spin_splitting_meV": 0, "conduction_spin_splitting_coefficient_α_eV_Å": 0}, "structure": {"cell": {"a": 10.706, "b": 3.96, "c": 7.822, "beta": 105.59}, "sites": [["La", "4i", 0.1584, 0, 0.3139], ["Ni", "4i", 0.4392, 0, 0.3266], ["N", "4i", 0.3515, 0, 0.952], ["N", "4i", 0.3702, 0, 0.5256], ["N", "4i", 0.3879, 0, 0.105]], "relaxed_in": "r²SCAN", "starting_structure": "a calculated one, made by putting other elements into a structure from the Materials Project or the Crystallography Open Database and relaxing it with the learned potential PET-OMat"}, "ground_state": {"method": "r²SCAN", "program": "dft", "energy_above_hull_meV_per_atom": 48, "magnetic_order": "none"}, "notes_on_the_results": {"notes": ["Without the coupling, neither edge is a threefold level that lies clear of the other bands, so no split-off energy is given.", "The remaining notes are on the crystal's structure and ground state.", "In r²SCAN, a gap as narrow as this crystal's is often half the real one, or less."]}, "run_times": {"this_property": ["r²SCAN+SOC single point with band energies (10 atoms, 108 k-points, with a search for the band edges over many further k-points): 19 s on 16 vCPUs (AMD EPYC)."]}}